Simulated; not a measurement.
{"formula": "C2H8Ag2ClN5O3S2", "space_group": "P-1", "property": "band gap", "method": {"name": "HSE06, without phonons or spin–orbit coupling, but for the values that name the coupling", "program": "dft", "known_error": "In our tests on 80 compounds of Cu or Ag, HSE06 missed the measured gap by 0.35 eV on average, and was usually too narrow."}, "notes": ["Coordinates of k are in the reciprocal axes of the conventional cell."], "structure": {"cell": {"a": 6.396, "b": 7.456, "c": 11.606, "alpha": 86.06, "beta": 84.53, "gamma": 78.13}, "sites": [["Ag", "2i", 0.0173, 0.1255, 0.3415], ["Ag", "2i", 0.4455, 0.8456, 0.432], ["C", "2i", 0.467, 0.5799, 0.6902], ["C", "2i", 0.4803, 0.0503, 0.1586], ["O", "2i", 0.0092, 0.6089, 0.1407], ["O", "2i", 0.0261, 0.7847, 0.9836], ["O", "2i", 0.3117, 0.602, 0.0383], ["N", "2i", 0.1138, 0.6652, 0.0547], ["N", "2i", 0.3121, 0.9899, 0.8278], ["N", "2i", 0.3238, 0.4284, 0.332], ["N", "2i", 0.3927, 0.5256, 0.7937], ["N", "2i", 0.4048, 0.1806, 0.0818], ["H", "2i", 0.2077, 0.9278, 0.8802], ["H", "2i", 0.2366, 0.5186, 0.8101], ["H", "2i", 0.2189, 0.4897, 0.2736], ["H", "2i", 0.2489, 0.2027, 0.0637], ["H", "2i", 0.2538, 0.0885, 0.7681], ["H", "2i", 0.2648, 0.393, 0.4126], ["H", "2i", 0.4964, 0.4757, 0.8551], ["H", "2i", 0.506, 0.2547, 0.0366], ["S", "2i", 0.2902, 0.6524, 0.5842], ["S", "2i", 0.3078, 0.9243, 0.2373], ["Cl", "2i", 0.1507, 0.183, 0.5691]], "relaxed_in": "r²SCAN+rVV10", "starting_structure": "a measured one from the Crystallography Open Database"}, "values": {"band_gap_eV": 3.73, "gap_type": "direct", "valence_top_at": "Γ", "conduction_bottom_at": "Γ", "least_direct_gap_eV": 3.73, "band_gap_with_spin_orbit_eV": 3.71}, "ground_state": {"method": "r²SCAN+rVV10", "program": "dft", "energy_above_hull_meV_per_atom": 242, "band_gap_eV": 2.72, "magnetic_order": "none"}, "notes_on_the_results": {"notes": ["The valence bands are as high at the zone-boundary point k = (0, 0, 0.5), to within 0.01 eV.", "The gap with spin–orbit coupling is HSE06's, less the 0.02 eV that the coupling takes from the gap in r²SCAN on this structure."]}, "run_times": {"this_property": ["HSE06 single point with band energies (46 atoms, 18 k-points, bands at 6 k-points): 33 s on 32 vCPUs (AMD EPYC).", "r²SCAN single point, 2 runs (46 atoms): 10 s (18 k-points) and 21 s (80 k-points) on 16 vCPUs (AMD EPYC).", "r²SCAN single point with band energies, 2 runs (46 atoms, 18 k-points): 15 s (bands at 36 k-points) and 26 s (bands at 103 k-points) on 16 vCPUs (AMD EPYC).", "r²SCAN+SOC single point with band energies (46 atoms, 18 k-points, with a search for the band edges over many further k-points): 38 s on 16 vCPUs (AMD EPYC).", "Together these used 47 vCPU-minutes.", "Of these, the runs added for a study of the band edges with spin–orbit coupling (methods run: r²SCAN, r²SCAN+SOC) used 29 vCPU-minutes.", "A calculation may also rest on runs that weren't added for it."]}}